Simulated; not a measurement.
{"formula": "ZnS", "space_group": "F-43m", "property": "the optical frequencies, with the atoms that move in each", "method": {"name": "lattice dynamics at Γ, starting from the crystal as relaxed in revPBE+D3", "program": "our DFT code", "run_in": "revPBE+D3", "as_run": ["Our DFT code calculated the vibrations at Γ by perturbation theory in revPBE+D3, for the relaxed crystal."], "in_general": "The harmonic frequencies at the zone centre of the primitive cell are calculated in the ground state's own method and magnetic order, for a metal or an insulator. They leave out the longitudinal shift, anharmonicity and the rest of the zone, so they can't show that a crystal is stable. Against 15 or more crystals' measurements, r²SCAN's and HSE06's highest frequency was typically 2 or 3% off, more if soft. Our DFT code gives the force constants, or VASP the forces on displaced atoms, from which our own scripts take them. The scripts impose the crystal's symmetry and the acoustic sum rule, and find the modes."}, "notes": ["Our DFT code calculated the vibrations at Γ by perturbation theory in revPBE+D3, for the relaxed crystal."], "values": {"lowest_optical_vibration_at_Γ_in_cm⁻¹": 286, "highest_vibration_at_Γ_without_the_longitudinal_shift_in_cm⁻¹": 286}, "structure": {"cell": {"a": 5.352}, "sites": [["Zn", "4a", 0, 0, 0], ["S", "4c", 0.25, 0.25, 0.25]], "relaxed_in": "revPBE+D3", "starting_structure": "a measured one from the Crystallography Open Database"}, "notes_on_the_results": {"notes": ["Optical vibrations at Γ in cm⁻¹: 286 (×3). Its kinetic energy is 67% S and 33% Zn. In a polar crystal these are the transverse frequencies.", "Each element's frequency in cm⁻¹, if one of its atoms moved in every primitive cell, all in step, with the other atoms held, as a root mean square over sites and directions: Zn 164 and S 234. That leaves out the forces between an atom and its own copies, the nearest 3.8 Å away, so an atom that moved alone could be far faster. The root mean square of all the frequencies at Γ, with the three acoustic ones as zero, is 202 cm⁻¹."]}, "run_times": {"this_calculation": ["Our DFT code, revPBE+D3 DFPT Γ-point phonons with their ground state (2 atoms, 7×7×7 k-mesh): 7 s on 4 vCPUs (Intel Xeon)."]}}